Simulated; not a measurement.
{"formula": "RbMnInI4", "space_group": "P2_1/m", "property": "magnetocrystalline anisotropy and orbital moments", "method": {"name": "r²SCAN with spin–orbit coupling, in the projected form, by second variation", "program": "dft", "known_error": "On insulators with first-row d³ or high-spin d⁵ ions in our tests, it missed the measured anisotropy by up to 0.35 meV per magnetic atom. On eight of those in the DFT code, second variation missed by up to 0.13 meV, which was half of that crystal's measured value, and gave the wrong sign for one with a tiny anisotropy. r²SCAN has no unique form for spins that can tilt. On 60 random magnets with small cells, in the DFT code but with older PAW data and coarser k-meshes, the spin–orbit part in its multicollinear form, which we trust less, differed from the projected form's by a median of 21%, and had the other sign for 6. In the projected form, second variation came within 10% of self-consistent runs for 56 of the 58 of those that had both."}, "notes": ["These values belong to the calculated collinear order, which may well not be the real one, and another order would have others.", "The anisotropy is for 0 K, and includes the dipolar energy. We haven't tested the orbital moments against measurements.", "An element's sites are numbered as they come in the structure.", "The remaining notes are on the crystal's structure and ground state.", "In our tests on five chlorides and bromides, the gap in r²SCAN with a U was up to 1.5 eV too narrow.", "r²SCAN+U+rVV10 can choose the wrong magnetic order, or give one to a crystal that really has none."], "caution": "Some of these results are doubtful; see the notes after them.", "values": {"anisotropy_constant_MJ_per_m3": 0.097, "anisotropy_energy_meV_per_magnetic_atom": 0.17, "easy_axis": "b", "hard_axis": "[2 0 −3]", "direction_is_clear_of_the_known_error": false, "orbital_moments_μB": {"spins along b": {"Mn": 0.035, "I1": 0.003, "I2": 0.002, "I3": 0.003}, "spins along [1 0 0.58]": {"Mn": 0.028, "I1": 0.003, "I2": 0.004, "I3": 0.004}}}, "structure": {"cell": {"a": 7.808, "b": 8.002, "c": 9.773, "beta": 108.66}, "sites": [["Rb", "2e", 0.2092, 0.25, 0.0446], ["Mn", "2e", 0.7767, 0.25, 0.2113], ["In", "2e", 0.2548, 0.25, 0.565], ["I", "2e", 0.5697, 0.25, 0.3842], ["I", "2e", 0.6112, 0.25, 0.9219], ["I", "4f", 0.0183, 0.5062, 0.2827]], "relaxed_in": "r²SCAN+U+rVV10 (U = 1.7 eV on Mn)", "starting_structure": "a calculated one from the Alexandria database"}, "ground_state": {"method": "r²SCAN+U+rVV10", "program": "dft", "energy_above_hull_meV_per_atom": 34, "magnetic_order": "antiferromagnetic"}, "notes_on_the_results": {"notes": ["In the calculated order, spins are opposed in all of the Mn–Mn pairs at 6.35 Å and in all at 6.89 Å. The real crystal's pattern can be another.", "Spin–orbit coupling is added to the collinear state by second variation. In r²SCAN the spin moments within atomic spheres are Mn ±4.41, I3 ±0.03 μB. This calculation leaves out the U, so its moments and gap differ from the ground state's. Without spin–orbit coupling, and on a rough k-mesh, the gap is about 2.9 eV.", "The easiest direction comes out as b. Spins along [1 0 0.58] cost 0.174 meV per magnetic atom more, and along [2 0 −3], the hardest, 0.281. The barrier between the first two is K = 0.097 MJ/m³, to within about 0.052 from the k-points and their smearing. K is too near its error, so which direction is easier isn't settled.", "In meV per magnetic atom, the energy along [1 0 0.58] less that along b is made of +0.172 from spin–orbit coupling in second variation and +0.002 from the dipolar fields between the atoms (without a sample's shape). Half the change in each element's spin–orbit energy is Rb +0.001, Mn +0.120, In +0.004, I +0.046. That splits what two elements cause together equally between them, and would add up to the first part if second order were exact.", "Orbital moments are means over a site's atoms, projected on orthogonalised (Löwdin) atomic orbitals, in second variation, and positive where parallel to the atom's spin.", "The dipolar part is summed over the spin density of the run without spin–orbit coupling. It leaves out each atom's field on itself, taking an atom to be all the points that lie nearest to it. With touching spheres as the atoms, it would be +0.004 meV per magnetic atom, in place of +0.002.", "In its projected form, r²SCAN sees the spin density only along the direction that is being tested, so a tilt of the spins away from that direction has no exchange field.", "The finest k-mesh has 216 points, with a smearing of 0.05 eV. The directions are compared by their free energies at that smearing. The PAW data and the cutoff, of 528 eV, are the defaults of the DFT code."]}, "run_times": {"this_property": ["r²SCAN single point (14 atoms, 3×3×3 k-mesh, spin-polarised): 73 s on 8 vCPUs (Intel Xeon).", "NumPy and SciPy, dipolar sum over the spin density: 11 s on 8 vCPUs (Intel Xeon).", "r²SCAN single point with force-theorem magnetic anisotropy, continued from the converged state (14 atoms, 3×3×3 k-mesh, 6×6×6 k-mesh for the non-self-consistent bands, spin-polarised): 4.3 min on 8 vCPUs (Intel Xeon).", "Together these used 46 vCPU-minutes."]}}